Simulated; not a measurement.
{"formula": "Ni15CuGe4", "space_group": "P4/mmm", "property": "magnetic ground state among collinear orders", "method": {"name": "r²SCAN", "program": "dft", "known_error": "On metals of V to Ni other than oxides and halides in our tests, it told rightly whether a magnet has a net moment or is an antiferromagnet in 82 of 96, made strong magnets' net moments 14% too large on average, and gave moments to 13 of 22 that have no magnetic order. Its competing phases and elements may have used any of our builds. Put on one zero, their energies agreed within 0.13 meV per atom in nine of ten, but about one magnetic run in fifty ended in another state."}, "notes": ["The moments are spins alone, and a site's is that within a sphere whose radius is about 0.4 of its atom's shortest bond.", "A label such as Ni1 counts that element's sites, in the structure's order.", "Moments that are too large can reverse the polarisation's sign, as they do in iron.", "In our tests r²SCAN made most magnetic metals' net moments too large, a few by over half. A weak moment can be several times too large, and even a large one may not be real."], "caution": "Some of these results are doubtful; see the notes after them.", "values": {"magnetic_order": "ferromagnetic", "kind_of_order_is_decided_in_this_method": false, "net_moment_μB_per_formula_unit": 3.44, "magnetisation_T": 0.18, "site_moments_μB": {"Ni1": 0.67, "Ni2": 0.05, "Ni3": 0.26, "Ni4": 0.09, "Ni5": 0.44, "Ni6": 0.16, "Cu": 0.04}, "spin_polarisation_at_fermi_level_percent": -69, "list_of_orders": [{"order": "parallel spins", "energy_meV_per_magnetic_atom": 0}, {"order": "spins opposed in none of the Ni1–Ni1 pairs at 3.53 Å and all of the Ni3–Ni3 pairs at 10.56 Å", "energy_meV_per_magnetic_atom": 0.6}, {"order": "spins opposed in half of the Ni1–Ni1 pairs at 3.53 Å and none of the Ni3–Ni3 pairs at 10.56 Å (0.2 μB on only 5/7 of the Ni)", "energy_meV_per_magnetic_atom": 43}]}, "structure": {"cell": {"a": 3.531, "c": 17.61}, "sites": [["Ni", "1a", 0, 0, 0], ["Ni", "2e", 0, 0.5, 0.5], ["Ni", "2g", 0, 0, 0.2001], ["Ni", "2g", 0, 0, 0.3998], ["Ni", "4i", 0, 0.5, 0.0987], ["Ni", "4i", 0, 0.5, 0.299], ["Cu", "1c", 0.5, 0.5, 0], ["Ge", "2h", 0.5, 0.5, 0.1967], ["Ge", "2h", 0.5, 0.5, 0.3993]], "relaxed_in": "r²SCAN", "starting_structure": "a calculated one from the Alexandria database"}, "ground_state": {"method": "r²SCAN", "program": "dft", "energy_above_hull_meV_per_atom": 22}, "notes_on_the_results": {"notes": ["By their coarse meshes of k-points, the list's energies can be several meV off.", "The polarisation is averaged over about 0.1 eV, and is negative since it favours the minority spin.", "The magnetic order is undecided, since the lowest states are too close to rank with confidence. One of them has opposed spins and no net moment, and the values are for another.", "This is the lowest state found from 43 collinear starts. The list's distances and energies, per magnetic atom, are from rougher runs with fewer k-points, on the structure relaxed from parallel spins. With the full k-points, and relaxed only where that promised a gain, the best other state lies 1.0 meV per magnetic atom higher. The list leaves out the state without moments, which lies at +47. The atoms that count as magnetic here are 1/3 of the Ni."]}}